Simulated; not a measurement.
{"series": "Capture at the levels of V_Hf in monoclinic HfO₂", "what_changes": "the charge", "about": "These values are gathered from the members' own records, and the series may have further members that aren't given here. A pair of members is compared in the methods that have both. The methods disagree on it if two put it in opposite orders, each by more than any stated margin, and it's otherwise too close to tell if one is within that margin. Signs are counted likewise. A percentage is null where the mean size is within the margin. Agreement between methods doesn't show that they're right.", "quantities": [{"quantity": "the level above the valence band, in eV", "methods_and_checks": ["DFT, in supercells of 120 to 224 sites, with the screened hybrid HSE06, r²SCAN with 1/ε∞ of exact exchange (DD-r²SCAN), the middle-range hybrid HISS and plain r²SCAN. Each has its own band edges and its own curves, along the line between the two charges' minima. A small v is a vacancy. HSE06's levels passed their lab check, missing 55 measured ones, mostly in Si, Ge and GaN, by 0.13 eV on average (10% of the gap), while HISS's and r²SCAN's failed it. HSE06's differences within a host missed by 0.14 eV, nearly their own mean size, its only three in oxides were about 0.4 eV too shallow, and no gate oxide or silicon nitride was checked."], "members": [{"member": "(+2/+1)", "note": "Its own record has further notes. It's outside the gap in r²SCAN. The search for starts, in HSE06 or r²SCAN, met a state well under its own lowest V_Hf(+2), at this charge or another, in which the host had rearranged further or another defect had formed. That state wasn't taken as a start.", "HSE06": 0.32, "DD-r²SCAN": 0.79, "HISS": 0.79, "r²SCAN": -0.29}, {"member": "(+1/0)", "HSE06": 1.59, "DD-r²SCAN": 1.84, "HISS": 1.62, "r²SCAN": 1.33}, {"member": "(0/-1)", "HSE06": 2.47, "DD-r²SCAN": 2.65, "HISS": 2.59, "r²SCAN": 2.07}, {"member": "(-1/-2)", "HSE06": 4.65, "DD-r²SCAN": 4.95, "HISS": 5.1, "r²SCAN": 3.93}], "agreement": {"margin": 0.03, "all methods": {"on_each_member's_sign": {"agree": 3}, "on_each_pair's_order": {"agree": 6, "disagree": 0}}, "DD-r²SCAN against HSE06": {"on_each_member's_sign": {"agree": 4, "disagree": 0}, "on_each_pair's_order": {"agree": 6, "disagree": 0}, "mean_difference": 0.3, "mean_absolute_difference_as_percent_of_the_mean_size": 13.3, "mean_absolute_difference_in_changes_between_members_as_percent_of_their_mean_size": 6.6}, "HISS against HSE06": {"on_each_member's_sign": {"agree": 4, "disagree": 0}, "on_each_pair's_order": {"agree": 6, "disagree": 0}, "mean_difference": 0.267, "mean_absolute_difference_as_percent_of_the_mean_size": 11.8, "mean_absolute_difference_in_changes_between_members_as_percent_of_their_mean_size": 11.9}, "r²SCAN against HSE06": {"on_each_member's_sign": {"agree": 3}, "on_each_pair's_order": {"agree": 6, "disagree": 0}, "mean_difference": -0.498, "mean_absolute_difference_as_percent_of_the_mean_size": 22.0, "mean_absolute_difference_in_changes_between_members_as_percent_of_their_mean_size": 11.5}}}, {"quantity": "the mean of the two charges' relaxation energies, in eV", "methods_and_checks": ["DFT, in supercells of 120 to 224 sites, with the screened hybrid HSE06, r²SCAN with 1/ε∞ of exact exchange (DD-r²SCAN), the middle-range hybrid HISS and plain r²SCAN. Each has its own band edges and its own curves, along the line between the two charges' minima. A small v is a vacancy. These missed their lab check: 20 in HSE06, mostly in GaN, were too large by 0.17 eV on average (53% of their mean), as an offset and not a factor, though changes within a host were good to 28%."], "members": [{"member": "(+2/+1)", "note": "Its own record has further notes. HSE06's, DD-r²SCAN's and r²SCAN's rest on an extended curve.", "HSE06": 1.15, "DD-r²SCAN": 1.28, "HISS": 1.37}, {"member": "(+1/0)", "HSE06": 1.11, "DD-r²SCAN": 1.16, "HISS": 1.24, "r²SCAN": 0.9}, {"member": "(0/-1)", "HSE06": 1.13, "DD-r²SCAN": 1.17, "HISS": 1.24, "r²SCAN": 0.99}, {"member": "(-1/-2)", "note": "r²SCAN's rests on an extended curve.", "HSE06": 1.11, "DD-r²SCAN": 1.15, "HISS": 1.19, "r²SCAN": 0.98}]}, {"quantity": "the classical barrier to capturing an electron, in eV, where the level is in the gap and the curves give one under 2.5", "methods_and_checks": ["DFT, in supercells of 120 to 224 sites, with the screened hybrid HSE06, r²SCAN with 1/ε∞ of exact exchange (DD-r²SCAN), the middle-range hybrid HISS and plain r²SCAN. Each has its own band edges and its own curves, along the line between the two charges' minima. A small v is a vacancy. These missed their lab check: half of 16 in HSE06 were 0.12 to 2.3 eV where the measured activation energy is under 0.09, so a high one doesn't show that the real capture is slow."], "members": [{"member": "(+2/+1)", "note": "Its own record has further notes. HSE06's is over 2.5."}, {"member": "(+1/0)", "note": "HSE06's and r²SCAN's rest on an extended curve."}, {"member": "(0/-1)", "note": "HSE06's, DD-r²SCAN's, HISS's and r²SCAN's rest on an extended curve."}, {"member": "(-1/-2)", "note": "r²SCAN's rests on an extended curve.", "HSE06": 0.0, "DD-r²SCAN": 0.04, "HISS": 0.01, "r²SCAN": 0.03}]}, {"quantity": "the classical barrier to capturing a hole, in eV, where the level is in the gap and the curves give one under 2.5", "methods_and_checks": ["DFT, in supercells of 120 to 224 sites, with the screened hybrid HSE06, r²SCAN with 1/ε∞ of exact exchange (DD-r²SCAN), the middle-range hybrid HISS and plain r²SCAN. Each has its own band edges and its own curves, along the line between the two charges' minima. A small v is a vacancy. These missed their lab check: half of 16 in HSE06 were 0.12 to 2.3 eV where the measured activation energy is under 0.09, so a high one doesn't show that the real capture is slow."], "members": [{"member": "(+2/+1)", "note": "Its own record has further notes. DD-r²SCAN's rests on an extended curve.", "DD-r²SCAN": 0.04, "HISS": 0.06}, {"member": "(+1/0)", "HISS": 0.08, "r²SCAN": 0.09}, {"member": "(0/-1)", "note": "HSE06's, DD-r²SCAN's, HISS's and r²SCAN's rest on an extended curve."}, {"member": "(-1/-2)", "note": "HSE06's is over 2.5."}]}]}